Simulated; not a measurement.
{"formula": "Cs2Mg3F8", "space_group": "C2/m", "property": "effective masses", "method": {"name": "r²SCAN without spin–orbit coupling or phonons, as the bare bands' conductivity masses, averaged over each edge's carriers at 300 K", "program": "The DFT code and BoltzTraP2 26.3.1", "known_error": "We have no test on bands as narrow as its holes', whose masses depend strongly on the functional, and whose real carriers often hop as small polarons, while in our tests the electrons' masses of 12 semiconductors were 8% off HSE06's."}, "notes": ["A carrier's mass is the harmonic mean over directions.", "The distance to the next band is the least at one k-point, among the states within 0.1 eV of the edge.", "Coordinates of k are in the reciprocal axes of the conventional cell.", "The remaining notes are on the crystal's structure and ground state.", "The gap of a halide in r²SCAN is typically 25 to 35% too narrow, by our tests."], "structure": {"cell": {"a": 13.899, "b": 6.264, "c": 5.337, "beta": 108.28}, "sites": [["Cs", "4i", 0.2745, 0, 0.8171], ["Mg", "2a", 0, 0, 0], ["Mg", "4h", 0, 0.2581, 0.5], ["F", "4i", 0.0781, 0, 0.3952], ["F", "4i", 0.4104, 0, 0.5202], ["F", "8j", 0.0771, 0.2158, 0.8748]], "relaxed_in": "r²SCAN", "starting_structure": "a calculated one from the Alexandria database"}, "values": {"electron_mass_mₑ": 0.56, "electron_masses_by_direction_mₑ": {"along b": 0.47, "at 2° from c": 0.5, "at 2° from the normal to the bc plane": 0.81}, "electron_density_of_states_mass_mₑ": 0.56, "effective_density_of_conduction_states_at_300_K_per_cm3": 1.1e+19, "conduction_bottom_at": "Γ", "distance_to_the_next_conduction_band_eV": 1.07, "hole_mass_mₑ": 9.8, "hole_masses_by_direction_mₑ": {"along b": 7.6, "at 2° from a": 9.9, "at 2° from the normal to the ab plane": 13}, "hole_density_of_states_mass_mₑ": 9.2, "effective_density_of_valence_states_at_300_K_per_cm3": 7e+20, "valence_top_at": "near k = (0, 0.45, 0)", "distance_to_the_next_valence_band_eV": 0.04}, "ground_state": {"method": "r²SCAN", "program": "dft", "energy_above_hull_meV_per_atom": 46, "magnetic_order": "none"}, "run_times": {"this_property": ["r²SCAN single point with band energies, 5 runs (13 atoms, 48 k-points): from 7 s (bands at 72 k-points) to 20 s (bands at 320 k-points) on 16 vCPUs (Intel Xeon), summing to 63 s.", "r²SCAN single point with band energies (13 atoms, 48 k-points, bands at 1 k-point): 12 s on 4 vCPUs (Intel Xeon).", "BoltzTraP2, band interpolation and Boltzmann transport (13 atoms, 7 bands, 478 irreducible k-points): 6 s on 4 vCPUs (AMD EPYC).", "Together these used 18 vCPU-minutes."]}}